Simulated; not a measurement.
{"formula": "Ba6PdPt", "space_group": "P-31c", "property": "electric field gradients and quadrupole couplings", "method": {"name": "r²SCAN", "program": "dft", "known_error": "In our tests on 74 crystals, none a known magnet or with a U, 83 quadrupole couplings lay typically 10% from the measured ones, but small ones can be far off, and in four salts with nearly degenerate d orbitals Fe's Mössbauer splittings were mostly 1.6 to 3 times too large."}, "notes": ["Spin–orbit coupling is left out, which can move the gradients at and beside Pt. In our tests it moved some heavy elements' by next to nothing, and Bi's in Bi₂Se₃ by over half.", "The gradients are those of the magnetic state, whose order, uneven filling of the orbitals or slight distortion can give a site a gradient or an asymmetry that the structure's symmetry forbids."], "caution": "Some of these results are doubtful; see the notes after them.", "values": {"sites": null}, "structure": {"cell": {"a": 7.857, "c": 15.005}, "sites": [["Ba", "12i", 0.0109, 0.3308, 0.1236], ["Pd", "2c", "1/3", "2/3", 0.25], ["Pt", "2b", 0, 0, 0]], "relaxed_in": "r²SCAN", "starting_structure": "a calculated one from the Alexandria database"}, "ground_state": {"method": "r²SCAN", "program": "dft", "energy_above_hull_meV_per_atom": 20, "magnetic_order": "ferromagnetic", "kind_of_order_is_decided_in_this_method": false}, "notes_on_the_results": {"notes": ["The gradients are for atoms at rest. Vzz is the tensor's principal value of largest size, in 10²¹ V/m², and η its asymmetry. None is given as a value, since a gradient at Pt didn't settle.", "The gradient at Pt didn't settle, since its Vzz of about +0.53 changes by 0.21 on a coarser mesh of k-points.", "Vzz at other sites: Ba −7.98, Pd +0.11. Vzz at Pd is unsure, since it changes much with the k-points.", "At another element's site that isn't called unsure, a coarser mesh of k-points may change the gradient by up to a quarter, or by 0.04 × 10²¹ V/m² where it is small.", "The remaining notes are on the crystal's structure and ground state.", "The magnetic order is undecided, since a rougher run with opposed spins, which are slight within the atomic spheres, ended near or below parallel spins and wasn't followed up. DFT often gives a metal weak moments that the real one lacks, so this one's may not be real."]}, "run_times": {"this_property": ["r²SCAN single point with electric field gradients, 2 runs (16 atoms, spin-polarised, 800 eV cutoff): 5.2 min (150 k-points) and 16 min (320 k-points) on 16 vCPUs (AMD EPYC)."]}}